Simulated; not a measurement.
{"formula": "SrZn11", "space_group": "I4_1/amd", "property": "Bader charges", "method": {"name": "r²SCAN, with Bader's analysis of the density", "program": "our DFT code", "known_error": "In our tests on over 100 crystals, our DFT code's and VASP's mean charges of an element differed by 0.01 e in the median, and by about 0.3 e at most, in perchlorates, where our DFT code's match a calculation with all the electrons."}, "notes": ["Sites are numbered by element in the order of the structure's list, and are given only where an element's atoms differ by 0.05 e or more.", "A Bader charge is not an oxidation state: in a salt it's usually smaller, and in an alloy it also counts how the atoms share the space.", "Our own script averages the atoms' charges, and gives any maximum of the density on a bond between two like atoms of a non-metal or metalloid to those atoms.", "Electrons between the atoms, as in an electride, count as an atom's unless the density has a maximum there."], "structure": {"origin_choice": 2, "cell": {"a": 10.594, "c": 6.801}, "sites": [["Sr", "4a", 0, 0.75, 0.125], ["Zn", "4b", 0, 0.25, 0.375], ["Zn", "8d", 0, 0, 0.5], ["Zn", "32i", 0.1231, 0.0431, 0.1817]], "relaxed_in": "r²SCAN", "starting_structure": "a measured one from the Crystallography Open Database"}, "values": {"mean_charges_e": {"Sr": 1.33, "Zn": -0.12}, "charges_of_unlike_sites_e": {"Zn1": -0.01, "Zn2": -0.18, "Zn3": -0.12}, "mean_basin_volumes_Å3": {"Sr": 18.3, "Zn": 15.7}}, "ground_state": {"method": "r²SCAN", "program": "our DFT code", "energy_above_hull_meV_per_atom": 16, "magnetic_order": "none"}, "run_times": {"this_property": ["Our DFT code, r²SCAN single point with Bader charges (24 atoms, 256 k-points): 24 s on 16 vCPUs (AMD EPYC)."]}}